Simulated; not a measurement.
{"formula": "TlIn5S6", "space_group": "P2_1/m", "property": "electronic permittivity and Born charges", "method": {"name": "HSE06 perturbation theory, with the ions held, on the structure from r²SCAN+rVV10", "program": "dft", "known_error": "In our tests of HSE06 on 19 crystals without moments, the electronic permittivity was typically 2% from the measured one, and at worst 35% too low."}, "notes": ["Those differ slightly, which adds to the error of any difference between the runs, and can by itself fail a check.", "The indices and the reflectance, at normal incidence, hold well below the gap and above the vibrations, and the polarisability is by Clausius and Mossotti's relation. A single permittivity is a mean over directions, and the single index and the reflectance follow from the mean electronic permittivity. The principal indices are listed lowest first, and the birefringence is their spread.", "Tensors have x along a and y in the plane of a and b, and a Born tensor is that of the atom at its site's listed position, with a row for each direction of the field. An element's sites are numbered in the structure's order.", "The structure's stability wasn't tested in HSE06.", "The values leave out spin–orbit coupling.", "The remaining notes are on the crystal's structure and ground state.", "The gap in r²SCAN+rVV10 is typically 20 to 30% too narrow, by our tests."], "caution": "Some of these results are doubtful; see the notes after them.", "values": {"electronic_permittivity": 7.27, "refractive_index": 2.7, "principal_refractive_indices": [2.665, 2.672, 2.75], "birefringence": 0.085, "reflectance_below_the_gap": 0.211, "electronic_polarisability_Å3_per_formula_unit": 48.5, "electronic_permittivity_tensor": [[7.5, 0, -0.15], [0, 7.1, 0], [-0.15, 0, 7.2]], "born_charges_e": [{"site": "Tl", "mean": 2.25, "tensor": [[1.98, 0, 0.09], [0, 2.2, 0], [-0.02, 0, 2.57]]}, {"site": "In1", "mean": 2.65, "tensor": [[3.29, 0, 0.91], [0, 2.58, 0], [0.24, 0, 2.08]]}, {"site": "In2", "mean": 2.3, "tensor": [[1.84, 0, -0.13], [0, 2.53, 0], [0.63, 0, 2.52]]}, {"site": "In3", "mean": 2.88, "tensor": [[2.9, 0, -0.08], [0, 3.38, 0], [0.23, 0, 2.37]]}, {"site": "In4", "mean": 2.57, "tensor": [[2.25, 0, 0.36], [0, 2.64, 0], [0.01, 0, 2.82]]}, {"site": "In5", "mean": 3.69, "tensor": [[4.05, 0, -0.39], [0, 4.17, 0], [-0.33, 0, 2.85]]}, {"site": "S1", "mean": -2.73, "tensor": [[-2.07, 0, 0.25], [0, -2.93, 0], [0.03, 0, -3.18]]}, {"site": "S2", "mean": -2.74, "tensor": [[-2.6, 0, -0.08], [0, -3.08, 0], [-0.17, 0, -2.54]]}, {"site": "S3", "mean": -2.54, "tensor": [[-2.85, 0, -0.06], [0, -2.59, 0], [-0.18, 0, -2.17]]}, {"site": "S4", "mean": -2.83, "tensor": [[-2.81, 0, -0.1], [0, -3.39, 0], [-0.47, 0, -2.3]]}, {"site": "S5", "mean": -2.85, "tensor": [[-2.69, 0, -0.2], [0, -3.32, 0], [0.47, 0, -2.54]]}, {"site": "S6", "mean": -2.65, "tensor": [[-3.28, 0, -0.57], [0, -2.19, 0], [-0.43, 0, -2.49]]}]}, "structure": {"cell": {"a": 8.796, "b": 3.924, "c": 17.499, "beta": 95.25}, "sites": [["Tl", "2e", 0.1185, 0.25, 0.2168], ["In", "2e", 0.1982, 0.25, 0.007], ["In", "2e", 0.3892, 0.25, 0.888], ["In", "2e", 0.4665, 0.25, 0.3838], ["In", "2e", 0.7305, 0.25, 0.3126], ["In", "2e", 0.8438, 0.25, 0.5447], ["S", "2e", 0.1938, 0.25, 0.7671], ["S", "2e", 0.3373, 0.25, 0.5071], ["S", "2e", 0.4441, 0.25, 0.1333], ["S", "2e", 0.7028, 0.25, 0.6684], ["S", "2e", 0.9074, 0.25, 0.9244], ["S", "2e", 0.966, 0.25, 0.4119]], "relaxed_in": "r²SCAN+rVV10", "starting_structure": "a calculated one from the Materials Project"}, "ground_state": {"method": "r²SCAN+rVV10", "program": "dft", "energy_above_hull_meV_per_atom": 0, "magnetic_order": "none"}, "notes_on_the_results": {"notes": ["The field's first k-mesh was too coarse, so HSE06's response is from a finer one.", "Where the gap without exact exchange is narrow or closed, as it is here, HSE06's electronic permittivity can be far off."]}, "run_times": {"this_property": ["HSE06 single point (24 atoms, 12 k-points): 16 s on 16 vCPUs (AMD EPYC).", "HSE06 DFPT permittivity and Born charges with their ground state (24 atoms, 12 k-points): 17 min on 32 vCPUs (Intel Xeon).", "r²SCAN DFPT permittivity and Born charges with their ground state (24 atoms, 12 k-points): 2.5 min on 16 vCPUs (Intel Xeon).", "r²SCAN DFPT permittivity and Born charges with their ground state (24 atoms, 42 k-points, further k-points of its own for the field's response): 2.3 min on 16 vCPUs (AMD EPYC).", "HSE06 DFPT permittivity and Born charges with their ground state (24 atoms, 56 k-points, further k-points of its own for the field's response): 24 min on 32 vCPUs (Intel Xeon).", "Together these used 23 vCPU-hours."]}}